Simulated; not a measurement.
{"formula": "MgRuO4", "space_group": "P2/c", "property": "surface energy and band edges", "of": {"face": "(1 1 0)", "termination": "4 O, with Mg2Ru2 at 0.23 Å beneath it as cut"}, "method": {"name": "r²SCAN on a slab, with HSE06 for the band edges that are marked so", "program": "dft", "known_error": "Magnets with a gap are untested, and on ten faces of other crystals ionisation energies were on average 0.8 eV too low in r²SCAN and 0.4 eV off in HSE06, and up to 1.7 and 1.1 too low."}, "notes": ["The slab was started in the crystal's magnetic order, and no other was tried at the face.", "The band edges given are the crystal's own.", "The surface stress is rough: in our test on one face of a metal, it went from 0.8 to 1.9 N/m with the mesh and the thickness.", "The moments are sizes, for each element's outermost atoms, however deep those lie. Each is within a sphere whose radius is about 0.4 of its atom's shortest bond, so a change in that bond at the face changes the value by that alone.", "The cut breaks 11.0 Mg–O (2.06 to 2.12 Å) and 11.0 Ru–O (1.90 to 2.09 Å) bonds per nm², for the two new faces together.", "The slab's atoms weren't shaken in DFT, so any distortion that orders the orbitals at the face may have been missed. In our tests with a U on six faces whose ions have a choice of orbitals, shaking lowered two surface energies, by 12 and 23%.", "The slab is bare and stoichiometric. A learned potential (PET-OMat) chose its cut and starting positions, from which r²SCAN relaxed it, with its middle held. A reconstruction may have been missed.", "The remaining notes are on the crystal's structure and ground state.", "r²SCAN can choose the wrong magnetic order, or give one to a crystal that really has none."], "caution": "Some of these results are doubtful; see the notes after them.", "values": {"surface_energy_J_per_m2": 0.71, "ionisation_energy_eV": 6.08, "electron_affinity_eV": 5.87, "ionisation_energy_hse06_eV": 7.21, "electron_affinity_hse06_eV": 5.81, "work_function_eV": 5.87, "gap_at_face_eV": 0.0, "tensile_surface_stress_averaged_over_directions_N_per_m": -0.3, "outer_atoms_move_out_from_slab_middle_A": {"O": {"least": 0.32, "greatest": 0.89}}, "moment_within_spheres_of_topmost_atoms_μB": {"Ru": 0.45}, "their_moment_within_spheres_in_the_crystal_μB": {"Ru": 0.82}}, "structure": {"cell": {"a": 4.637, "b": 5.502, "c": 5.048, "beta": 92.88}, "sites": [["Mg", "2e", 0, 0.1655, 0.25], ["Ru", "2f", 0.5, 0.6623, 0.25], ["O", "4g", 0.236, 0.1328, 0.6066], ["O", "4g", 0.2881, 0.3834, 0.0701]], "relaxed_in": "r²SCAN", "starting_structure": "a calculated one from the Open Quantum Materials Database", "slab": {"atoms": 240, "thickness_A": 17.7, "surface_cell": {"a": 10.1, "b": 15.09, "gamma": 107.7}}}, "ground_state": {"method": "r²SCAN", "program": "dft", "energy_above_hull_meV_per_atom": 43, "magnetic_order": "antiferromagnetic"}, "notes_on_the_results": {"notes": ["Relaxing forms new Mg–O bonds of 2.06 Å in place of severed ones.", "It moves O atoms by up to 1.5 Å, so the values are of a face that has rearranged, and may no longer end as it was cut.", "The slab has next to no gap. That may be because its faces have states of their own, but also because its d or f electrons have filled other orbitals than in the crystal, so all its values are doubtful.", "HSE06 was run on a mesh that is coarse for a slab with no gap, so its band edges are less sure.", "The surface stress isn't converged with thickness: a thinner slab gives -1.0 N/m.", "Another cut of this face gives 0.85 J/m².", "The remaining notes are on the crystal's structure and ground state.", "In its magnetic order, a distortion shifts atoms by up to 0.07 Å, which is averaged out in the structure that is given.", "Without a U, the gap in r²SCAN of a compound with moments on an open d shell can be several times too narrow.", "The ground state leaves out spin–orbit coupling, which is strong on Ru, and can change or remove the moments, and with them the order and any gap."]}, "run_times": {"this_property": ["The learned potential PET-OMat, first guess at the structure, which DFT may not use (48 atoms): 12 s on 4 vCPUs (Intel Xeon).", "The learned potential PET-OMat, screening and relaxations of candidate slabs, 6 runs: from 10 s (at most 96 atoms) to 18 min (at most 200 atoms, 8 faces) on 16 vCPUs, summing to 29 min.", "r²SCAN relaxation in a fixed cell, 10 runs (spin-polarised, cell with vacuum): from 2.1 min (96 atoms, 9 k-points, 7 steps) to 22 min (192 atoms, 14 k-points, 7 steps) on 16 vCPUs, summing to 96 min.", "r²SCAN relaxation in a fixed cell, 2 runs (240 atoms, 12 k-points, spin-polarised, cell with vacuum): 16 min (7 steps) and 21 min (9 steps) on 32 vCPUs (Intel Xeon).", "r²SCAN single point, 13 runs (spin-polarised): from 75 s (96 atoms, 4 k-points, cell with vacuum) to 24 min (192 atoms, 30 k-points, cell with vacuum) on 16 vCPUs, summing to 96 min.", "r²SCAN single point, 2 runs (240 atoms, 24 k-points, spin-polarised, cell with vacuum): 21 to 22 min each on 32 vCPUs (Intel Xeon).", "r²SCAN single point with band energies, 3 runs (spin-polarised): from 13 s (48 atoms, 16 k-points, bands at 1 k-point) to 14 min (144 atoms, 36 k-points, bands at 14 k-points, cell with vacuum) on 16 vCPUs, summing to 14 min.", "r²SCAN single point with band energies, 2 runs (240 atoms, 24 k-points, bands at 14 k-points, spin-polarised, cell with vacuum): 20 to 31 min each on 32 vCPUs (Intel Xeon).", "HSE06 single point with band energies (48 atoms, 16 k-points, bands at 2 k-points, spin-polarised): 68 s on 32 vCPUs (AMD EPYC).", "HSE06 single point, unfinished (96 atoms, 4 k-points, spin-polarised, cell with vacuum): 7.5 h on 32 vCPUs (Intel Xeon).", "HSE06 single point, 3 runs (144 atoms, spin-polarised, cell with vacuum): from 34 min (4 k-points) to 61 min (8 k-points) on 32 vCPUs (Intel Xeon), summing to 2.4 h.", "Together these used 448 vCPU-hours.", "These runs were for 4 cuts of its faces together."]}}